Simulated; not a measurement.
{"formula": "CuMg2Ta2O8", "space_group": "C2/c", "property": "effective masses", "method": {"name": "r²SCAN without spin–orbit coupling or phonons, as the bare bands' conductivity masses, averaged over each edge's carriers at 300 K", "program": "The DFT code and BoltzTraP2 26.3.1"}, "notes": ["A carrier's mass is the harmonic mean over directions.", "The distance to the next band is the least at one k-point, among the states within 0.1 eV of the edge.", "A density-of-states mass is that of one band with both spins which would hold as many carriers.", "The moments are held in their order, which a real crystal may have lost at 300 K. Another order, even of nearly the same energy, can halve or double a heavy mass.", "Values are capped at 50 mₑ. A heavier mass is only rough, and the interpolation's noise can make it far too light.", "The remaining notes are on the crystal's structure and ground state.", "r²SCAN can choose the wrong magnetic order, or give one to a crystal that really has none."], "caution": "Some of these results are doubtful; see the notes after them.", "structure": {"cell": {"a": 18.887, "b": 5.979, "c": 5.105, "beta": 91.67}, "sites": [["Cu", "4e", 0, 0.1477, 0.25], ["Mg", "8f", 0.2282, 0.1416, 0.2453], ["Ta", "8f", 0.1155, 0.3362, 0.7335], ["O", "8f", 0.0574, 0.132, 0.5632], ["O", "8f", 0.0716, 0.3888, 0.0667], ["O", "8f", 0.1869, 0.398, 0.4492], ["O", "8f", 0.1906, 0.1453, 0.8759]], "relaxed_in": "r²SCAN", "starting_structure": "a calculated one from the Materials Project"}, "values": {"electron_mass_mₑ": 4.5, "electron_masses_by_direction_mₑ": {"along c": 2.5, "along b": 4.2, "normal to the bc plane": 34}, "electron_density_of_states_mass_mₑ": 2.5, "effective_density_of_conduction_states_at_300_K_per_cm3": 9.8e+19, "conduction_bottom_at": "Γ", "distance_to_the_next_conduction_band_of_its_spin_eV": 0.09, "distance_to_the_conduction_bottom_of_the_other_spin_eV": 2.71, "hole_mass_mₑ": 14, "hole_masses_by_direction_mₑ": {"at 2° from c": 9.4, "along b": 10, "at 2° from the normal to the bc plane": "over 50"}, "hole_density_of_states_mass_mₑ": 7.2, "effective_density_of_valence_states_at_300_K_per_cm3": 4.9e+20, "valence_top_at": "Γ", "distance_to_the_next_valence_band_of_its_spin_eV": 0.08, "distance_to_the_valence_top_of_the_other_spin_eV": 0.5}, "ground_state": {"method": "r²SCAN", "program": "dft", "energy_above_hull_meV_per_atom": 65, "magnetic_order": "ferromagnetic", "kind_of_order_is_decided_in_this_method": false}, "notes_on_the_results": {"notes": ["Holes, whose edge lies at Γ: 9.36 mₑ at 2° from c, 10.1 along b and 64 at 2° from the normal to the bc plane, with a harmonic mean of 13.6. Their density-of-states mass, that of one band with both spins which would hold as many carriers as all their valleys do, is 7.23 mₑ. At the edge's own wavevector, the next band of its spin lies 0.28 eV lower. Among the states within 0.1 eV of the edge, that vertical distance falls to about 0.08 eV. The other spin's edge lies about 0.50 eV lower.", "The gap of these bands, 0.94 eV, is well under HSE06's, 3.52, but HSE06 can overstate the gaps of such compounds, so either may be the nearer.", "The remaining notes are on the crystal's structure and ground state.", "The magnetic order is undecided, since the lowest states are too close to rank with confidence.", "Without a U, the gap in r²SCAN of a compound with moments on an open d shell can be several times too narrow."], "on_the_method": {"known_error": "We have no test on magnets or on bands as narrow as its electrons' and holes', whose masses depend strongly on the functional, and whose real carriers often hop as small polarons."}}, "run_times": {"this_property": ["r²SCAN single point with band energies, 5 runs (26 atoms, 128 k-points, spin-polarised): from 16 s (bands at 1 k-point) to 88 s (bands at 320 k-points) on 16 vCPUs (AMD EPYC), summing to 4.5 min.", "BoltzTraP2, band interpolation and Boltzmann transport (26 atoms, 4 bands, 246 irreducible k-points): 3 s on 4 vCPUs (AMD EPYC).", "Together these used 72 vCPU-minutes."]}}